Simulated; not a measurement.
{"formula": "ScMgPdPt", "space_group": "F-43m", "property": "optical response and colour of a metal", "method": {"name": "r²SCAN", "program": "dft", "known_error": "In our tests on 21 metals, its reflectance near 633 nm missed the measured one by 4 percentage points in the median, but by 19 to 28 in copper, TiN and AuAl₂, and in an earlier test by 38 in VN."}, "notes": ["The spectrum is that of independent particles, without local fields or spin–orbit coupling. The free electrons' damping isn't calculated, but taken as 0.1 eV. The transitions between bands are smeared by 0.1 eV, and their lifetimes, which would smooth peaks and dips, are left out.", "A reflectance is a flat surface's at normal incidence, and the colour is that of its mirror reflection in daylight. They and ε are means over polarisations. The film is free-standing and has that mean ε, and the sunlight is AM1.5G. The sphere is far smaller than the wavelength, and a value for a range is a mean over photon energy.", "The lowest plasmon is taken as the first energy at which ε₁ rises through zero with an ε₂ under 2, or under 5 if that zero is sharp. The strongest peak of energy loss can lie far higher. Over 8 eV ε₁ often grazes zero, so the plasmon can be many eV wide, and another zero could have counted. Its energy hasn't been tested against measurement."], "values": {"unscreened_plasma_energy_of_free_electrons_eV": 6.28, "lowest_plasmon_eV": 11.11, "interband_onset_eV": null, "reflectance_percent": {"450 nm": 35, "550 nm": 57, "633 nm": 68, "650 nm": 69}, "permittivity_at_633_nm": {"ε1": -9.0, "ε2": 8.1}, "interband_ε2": {"0.5 eV": 88, "0.75 eV": 58, "1 eV": 20, "1.25 eV": 8.8, "1.5 eV": 6.4, "2 eV": 7.3, "3 eV": 7.2, "5 eV": 8.4}, "plasmonic_quality_−ε1/ε2_at_633_nm": 1.1, "colour_CIELAB": {"L*": 80, "a*": 3, "b*": 21, "C*": 21}, "sunlight_absorbed_by_an_opaque_piece_percent": 30, "daylight_through_a_10_nm_film_percent": 48, "absorption_of_a_small_sphere_in_water_um2_per_um3": {"400 to 700 nm": 31, "700 to 1350 nm": 4.0}, "mean_interband_ε2_from_800_to_2500_nm": 33}, "structure": {"cell": {"a": 6.441}, "sites": [["Sc", "4a", 0, 0, 0], ["Mg", "4b", 0.5, 0.5, 0.5], ["Pd", "4c", 0.25, 0.25, 0.25], ["Pt", "4d", 0.75, 0.75, 0.75]], "relaxed_in": "r²SCAN", "starting_structure": "a calculated one from the Open Quantum Materials Database"}, "ground_state": {"method": "r²SCAN", "program": "dft", "energy_above_hull_meV_per_atom": 8, "magnetic_order": "none"}, "notes_on_the_results": {"notes": ["The mean ε₁ first rises through zero at 2.77 eV, but with an ε₂ of 6.6 that is too damped to count as a plasmon. The lowest zero that is sharp, or has little loss, is the plasmon at 11.11 eV.", "Up to 8 eV, the mean ε₂ of the transitions between bands has local peaks of 9.2 at 1.8 eV and 11 at 5.2 eV. It is already over 1 at 0.3 eV, the lowest energy that is looked at, so no onset is given. A clear window, in which it stays under 1 just above the plasmon, is looked for only where the plasmon lies under 5 eV.", "Between 0.5 and 5 eV, a small sphere of it in water absorbs with its most prominent peak at 4.68 eV, where its cross-section for each volume is 54 μm² per μm³ and ε is 0.23 + 7.4i. The sphere's plasmon needs ε₁ near −3.5 and a small ε₂."]}, "run_times": {"this_property": ["r²SCAN single point with independent-particle optics (4 atoms, 1,024 k-points, 66 bands, k·p interpolation between the k-points): 20 s on 4 vCPUs (AMD EPYC)."]}}